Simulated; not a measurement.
{"formula": "SrCuSb", "space_group": "P6_3/mmc", "property": "doping limits", "method": {"name": "r²SCAN+rVV10 supercells of the charged native defects, at one k-point, corrected for their size, and set against HSE06's band edges", "program": "VASP 6.6.1, with our DFT code for the band edges and the permittivity, and pydefect 0.10.1 for the correction", "known_error": "Where two crystals' limits differed by 0.75 eV or more, the one with the lower value had reached the higher measured carrier density in 26 of 26 p-type pairs, mostly against three oxides, and 36 of 47 n-type ones, and in wide gaps the limits can be too hopeful by 0.7 eV or more."}, "notes": ["A limit is the Fermi level at which the first of these native defects costs nothing, and says nothing of whether a dopant dissolves or is shallow."], "caution": "The crystal's structure or ground state is in some doubt; see the notes after the results.", "values": {"host_band_gap_eV": 0.4, "p_type_limit_above_valence_band_eV": -2.18, "n_type_limit_below_conduction_band_eV": 0.33, "growth_for_these_limits": "the best for each doping"}, "structure": {"cell": {"a": 4.494, "c": 8.806}, "sites": [["Sr", "2a", 0, 0, 0], ["Cu", "2c", "1/3", "2/3", 0.25], ["Sb", "2d", "1/3", "2/3", 0.75]], "relaxed_in": "r²SCAN+rVV10", "starting_structure": "a calculated one from the Materials Project"}, "ground_state": {"method": "r²SCAN+rVV10", "program": "our DFT code", "energy_above_hull_meV_per_atom": 0, "magnetic_order": "none"}, "notes_on_the_results": {"notes": ["The limits are from vacancies of Sr, Cu and Sb; interstitial Sr, Cu and Sb; the antisites Sb on Sr, Sb on Cu, Sr on Sb, Sr on Cu, Cu on Sb and Cu on Sr. Net charges are in brackets, with any spin. With its electrons paired, each is taken at its usual charges, or, if it has none, at growing charges of both signs, up to one that is too great for it, and beyond 4 only as far as its ions' full charges lead. Unpaired electrons are tried where one of those states has a level for them. A listed state needn't be the defect's stable one anywhere in the gap, and at a high charge may include carriers that the host traps beside it. The supercell has 48 atoms, and its images lie 11.8 Å apart. There, at one mean-value k-point, away from Γ, VASP relaxed 71 defect structures with PBEsol, and then, with r²SCAN+rVV10, each defect's best at each charge that it held. A relaxation stops, often at its first step in the second functional, once it is predicted to gain under 4 meV more in the first or 8 meV in the second, and that gain is counted. One that runs out of steps may have up to 50 meV left. The size correction (after Kumagai and Oba) uses a static permittivity of 16.2 to 18.4 by axis. That permittivity may not be converged.", "Aligned by the mean electrostatic potential, HSE06's valence-band top lies 0.24 eV below r²SCAN+rVV10's, and its conduction-band bottom 0.13 eV above r²SCAN+rVV10's, whose gap is 0.03 eV with the supercell's settings. Since its bands meet or nearly do, r²SCAN+rVV10's edges needn't be the same states as HSE06's, so whatever rests on them is rough. Spin–orbit coupling is left out, and may narrow that gap by up to a few tenths of an eV. The chemical potentials are bounded by the crystal's competing phases, calculated in our DFT code with r²SCAN+rVV10 at 0 K. Any lower form of its own formula is ignored.", "p-type limit: −2.18 eV, counted from the valence-band top into the gap, and so inside the band. Only with the Fermi level there would interstitial Cu (+) and Sb on Cu (+, spin 1/2) cost nothing. This is in the growth that favours p-type doping most, with chemical potentials, counted from the elements at 0 K, of −1.82 eV for Sr, −0.13 eV for Cu and −0.54 eV for Sb, in equilibrium with solid Sr₅Sb₄ (structure by analogy). The limit depends on how stable solid Sr₅Sb₄ really is, for which only a predicted structure was used.", "In that growth, with the Fermi level at the valence-band top, the formation energies, in the order in which the donors would pin it, are 2.18 eV for interstitial Cu (+), 2.18 eV for Sb on Cu (+, spin 1/2), 4.54 eV for the Sb vacancy (2+, spin 1/2), 7.39 eV for Sr on Sb (3+), 5.29 eV for interstitial Sr (2+), 3.26 eV for Sr on Cu (+), 6.92 eV for Sr on Sb (2+, spin 1/2), 3.48 eV for Cu on Sb (+, spin 1/2), 3.66 eV for the Sb vacancy (+), 3.94 eV for interstitial Sb (+), 5.33 eV for interstitial Sr (+, spin 1/2) and 6.84 eV for Sr on Sb (+). Where a defect costs more at a greater charge, by these energies it never takes that charge with the Fermi level in the gap. Interstitial Cu (+) has 2 Cu at 2.36 to 2.81 Å, 2 Sb at 2.49 to 2.62 Å and 3 Sr at 2.73 to 3.38 Å.", "n-type limit: 0.33 eV, counted from the conduction-band bottom into the gap. With the Fermi level there, the Cu vacancy (−) costs nothing. This is in the growth that favours n-type doping most, with chemical potentials, counted from the elements at 0 K, of −1.32 eV for Sr, 0.00 eV for Cu and −1.17 eV for Sb, in equilibrium with elemental Cu and solid Sr₅Sb₄ (structure by analogy).", "In that growth, with the Fermi level at the conduction-band bottom, the formation energies, in the order in which the acceptors would pin it, are −0.33 eV for the Cu vacancy (−), 1.25 eV for the Sr vacancy (2−), 3.26 eV for Cu on Sb (4−), 2.52 eV for Sb on Sr (3−), 2.15 eV for Cu on Sb (2−, spin 1), 3.37 eV for interstitial Sb (3−), 2.98 eV for Sb on Sr (2−, spin 1/2), 3.06 eV for interstitial Sb (2−, spin 1/2), 2.00 eV for Cu on Sb (−, spin 1/2), 2.06 eV for Cu on Sr (−), 2.95 eV for interstitial Sb (−) and 3.67 eV for Sb on Sr (−). Where a defect costs more at a greater charge, by these energies it never takes that charge with the Fermi level in the gap. Around the Cu vacancy (−), its 3 nearest Sb (at first 2.59 Å away) move by under 0.05 Å on average.", "The Sb vacancy (3+), interstitial Sb (3+), interstitial Sb (2+), Sb on Sr (+), Sb on Cu (4+), Sb on Cu (2+), Sb on Cu (3+), Sr on Sb (5+), Sr on Sb (4+) and Cu on Sb (2+) are left out, since each doesn't hold that charge here, and takes electrons from the valence band or from distant atoms. The Sb vacancy (3−), the Sb vacancy (−), the Sb vacancy (2−), Sb on Sr (5−), Sb on Sr (4−), Sr on Sb (−) and Cu on Sb (3−) are left out, since each doesn't hold that charge here, and gives electrons to the conduction band or to distant atoms. Whether a defect holds a charge was tested only in PBEsol or r²SCAN, so a state that is left out might be held with the Fermi level between r²SCAN's band edge and HSE06's. The p-type limit lies beyond r²SCAN's own band edge, so such a state could pin the Fermi level sooner. A hole or an electron in a wide orbital that is made of a band's own states is taken to move with that band's edge from r²SCAN to HSE06. The formation energies above include that change, which is 0.24 eV for the Sb vacancy (2+, spin 1/2), 0.13 eV for interstitial Sr (+, spin 1/2), 0.24 eV for Sb on Cu (+, spin 1/2), 0.24 eV for Cu on Sb (+, spin 1/2), 0.26 eV for interstitial Sb (3−), 0.13 eV for interstitial Sb (2−, spin 1/2), 0.47 eV for Sb on Sr (−), 0.24 eV for Sb on Sr (2−, spin 1/2), 0.13 eV for Cu on Sb (2−, spin 1) and 0.53 eV for Cu on Sb (4−). Far inside a band, a charge state that wasn't calculated can form first. So may one that the defect doesn't hold at the band's edge. Such a limit can therefore be too hopeful, by up to about 1 eV.", "The remaining notes are on the crystal's structure and ground state.", "In r²SCAN+rVV10, a gap as narrow as this crystal's is often half the real one, or less.", "Spin–orbit coupling takes the ground state's density of states at the Fermi level from 0.00 to 0.09 per eV per atom."]}, "run_times": {"this_property": ["Our DFT code, r²SCAN single point, 2 runs (6 atoms): 6 s (75 k-points) and 8 s (405 k-points) on 4 vCPUs (AMD EPYC).", "Our DFT code, r²SCAN single point with band energies, 4 runs (6 atoms, 196 k-points): from 8 s (bands at 12 k-points) to 12 s (bands at 77 k-points) on 4 vCPUs (AMD EPYC), summing to 36 s.", "Our DFT code, HSE06 single point with band energies, 2 runs (6 atoms, 108 k-points): 23 s (bands at 1 k-point) and 45 s (bands at 3 k-points) on 16 vCPUs (AMD EPYC).", "Our DFT code, r²SCAN DFPT Γ-point phonons, permittivity and Born charges with their ground state (6 atoms, 405 k-points, 1,372-point k-mesh for the density and further k-points of its own for the field's response): 2.2 min on 16 vCPUs (AMD EPYC).", "pydefect, finite-size charge corrections, 98 runs: 2 to 3 s each on 4 vCPUs, summing to 3.7 min.", "Its runs, timed or not, include those on the perfect crystal, and any on an element, but not those behind its hull of competing phases."]}}